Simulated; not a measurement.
{"formula": "Ba5ZrN4F2", "space_group": "Amm2", "property": "surface energy and band edges", "of": {"face": "(1 0 0)", "terminations": ["Ba2N, with ZrN2 at 1.72 Å beneath it as cut", "BaF2, with Ba2N at 2.18 Å beneath it as cut"]}, "method": {"name": "r²SCAN on a slab, with HSE06 for the band edges that are marked so", "program": "dft", "known_error": "In our tests on ten faces, ionisation energies were on average 0.4 eV off in HSE06 and 0.8 in r²SCAN, and up to 1.1 and 1.7 too low (MgO), and seven faces' affinities 0.3 and 0.4 eV off on average, and up to 0.9 and 1.2; the surface energy is untested."}, "notes": ["The band edges are the crystal's own, and leave out the face's states in the gap, which either side may hold.", "The cut breaks 11.7 Ba–F (2.82 to 2.86 Å) and 2.9 Ba–N (2.55 Å) bonds per nm², for the two new faces together.", "The slab's two sides differ, so its energy and stress are their means, and any pair of numbers is in the order of the terminations.", "The slab is bare and stoichiometric. A learned potential (PET-OMat) chose its cut and starting positions, from which r²SCAN relaxed it, with its middle held. A reconstruction may have been missed.", "The remaining notes are on the crystal's structure and ground state.", "The gap in r²SCAN is typically 20 to 30% too narrow, by our tests."], "caution": "Some of these results are doubtful; see the notes after them.", "structure": {"cell": {"a": 7.802, "b": 10.595, "c": 6.431}, "sites": [["Ba", "2a", 0, 0, 0], ["Ba", "8f", 0.2785, 0.1802, 0.4903], ["Zr", "2b", 0.5, 0, 0.0132], ["N", "4c", 0.2805, 0, 0.2041], ["N", "4e", 0.5, 0.1608, 0.8215], ["F", "4d", 0, 0.2116, 0.7641]], "relaxed_in": "r²SCAN", "starting_structure": "a calculated one from the Alexandria database", "slab": {"atoms": 36, "thickness_A": 23.4, "surface_cell": {"a": 6.2, "b": 6.2, "gamma": 117.5}}}, "values": {"mean_surface_energy_J_per_m2": 0.52, "ionisation_energy_eV": [1.79, 1.68], "electron_affinity_eV": [0.5, 0.39], "ionisation_energy_hse06_eV": [2.03, 2.01], "electron_affinity_hse06_eV": [0.21, 0.2], "empty_surface_states_below_conduction_bottom_eV": 0.64, "mean_tensile_surface_stress_averaged_over_directions_N_per_m": 0.6, "outer_atoms_move_out_from_slab_middle_A": [{"Ba": -0.01, "N": -0.29}, {"Ba": 0.04, "F": -0.24}]}, "ground_state": {"method": "r²SCAN", "program": "dft", "energy_above_hull_meV_per_atom": 35, "magnetic_order": "none"}, "notes_on_the_results": {"notes": ["Those differ slightly, which adds to the error of any difference between the runs, and can by itself fail a check.", "The ionisation energy lies outside the usual range, so it may be wrong.", "The lowest of the face's empty states lies only 1.03 eV under the lower of the two vacuum levels. If it's on that side, it may reach well outside the face.", "Another cut of this face gives 0.55 J/m²."]}, "run_times": {"this_property": ["The learned potential PET-OMat, first guess at the structure, which DFT may not use (12 atoms): 12 s on 4 vCPUs (AMD EPYC).", "The learned potential PET-OMat, screening and relaxations of candidate slabs, 4 runs (at most 128 atoms): from 78 s (1 face) to 7.6 min (12 faces) on 16 vCPUs (AMD EPYC), summing to 13 min.", "r²SCAN single point, 16 runs: from 12 s (24 atoms, 25 k-points, cell with vacuum) to 7.9 min (60 atoms, 54 k-points, cell with vacuum) on 16 vCPUs, summing to 22 min.", "r²SCAN single point, 9 runs: from 18 s (12 atoms, 60 k-points) to 64 s (24 atoms, 20 k-points, cell with vacuum) on 4 vCPUs (Intel Xeon), summing to 5.4 min.", "r²SCAN relaxation in a fixed cell, 6 runs (cell with vacuum): from 13 s (24 atoms, 9 k-points, 6 steps) to 72 s (36 atoms, 16 k-points, 8 steps) on 16 vCPUs, summing to 4.3 min.", "r²SCAN single point with band energies, 3 runs (cell with vacuum): from 28 s (36 atoms, 20 k-points, bands at 16 k-points) to 3.7 min (72 atoms, 15 k-points, bands at 17 k-points) on 16 vCPUs, summing to 5.2 min.", "r²SCAN single point with band energies, 2 runs (12 atoms, bands at 1 k-point): 16 s (36 k-points) and 24 s (84 k-points) on 4 vCPUs (Intel Xeon).", "HSE06 single point with band energies (12 atoms, 84 k-points, bands at 1 k-point): 44 s on 16 vCPUs (Intel Xeon).", "HSE06 single point, 3 runs (cell with vacuum): from 40 s (24 atoms, 9 k-points) to 2.1 min (48 atoms, 6 k-points) on 16 vCPUs (Intel Xeon), summing to 4.0 min.", "r²SCAN single point (36 atoms, 63 k-points, cell with vacuum): 85 s on 16 vCPUs (AMD EPYC).", "Together these used 14 vCPU-hours.", "These runs were for 6 cuts of its faces together."]}}